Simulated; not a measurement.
{"formula": "La2Pd9Sn4", "space_group": "P-3m1", "property": "Mössbauer parameters", "of": {"nucleus": "119Sn"}, "method": {"name": "r²SCAN", "program": "dft", "known_error": "In our tests its isomer shifts missed 27 measured ones by 0.12 mm/s on average, and its splittings were typically a quarter off, and too large for tin(II)."}, "notes": ["The parameters are for atoms at rest. Velocities are for the γ ray of 23.87 keV. The splitting has the sign of eQVzz, for the excited level's tabulated quadrupole moment Q of −132 mb (Stone, IAEA, INDC(NDS)-0833, 2021). A site's number counts its element's sites in the structure's order.", "The isomer shift is against CaSnO₃ or SnO₂, from the density at the nucleus by a straight line that is fitted to the measured shifts of 27 sites. How well it ranks similar crystals hasn't been tested.", "Spin–orbit coupling is left out, which can move the gradients at and beside Sn. In our tests it moved some heavy elements' by next to nothing, and Bi's in Bi₂Se₃ by over half."], "structure": {"cell": {"a": 4.541, "c": 16.794}, "sites": [["La", "2d", "1/3", "2/3", 0.2529], ["Pd", "1a", 0, 0, 0], ["Pd", "2c", 0, 0, 0.1624], ["Pd", "2c", 0, 0, 0.3564], ["Pd", "2d", "1/3", "2/3", 0.0611], ["Pd", "2d", "1/3", "2/3", 0.4453], ["Sn", "2d", "1/3", "2/3", 0.6023], ["Sn", "2d", "1/3", "2/3", 0.8967]], "relaxed_in": "r²SCAN", "starting_structure": "a calculated one from the Alexandria database"}, "values": {"sites": {"Sn1": {"isomer_shift_mm_per_s": 1.71, "quadrupole_splitting_mm_per_s": -0.56, "Vzz_1e21_V_per_m2": 6.78, "asymmetry": 0, "Vzz_axis": "along c (towards a neighbouring Pd)"}, "Sn2": {"isomer_shift_mm_per_s": 1.62, "quadrupole_splitting_mm_per_s": -0.44, "Vzz_1e21_V_per_m2": 5.27, "asymmetry": 0, "Vzz_axis": "along c (towards a neighbouring Pd)"}}, "mean_isomer_shift_mm_per_s": 1.67}, "ground_state": {"method": "r²SCAN", "program": "dft", "energy_above_hull_meV_per_atom": 98, "magnetic_order": "none"}, "notes_on_the_results": {"notes": ["By Löwdin's projections, Sn1's valence shell holds 1.40 s and 2.79 p electrons, of which the p orbital along the axis of Vzz holds 0.88 electrons, and the two across it 0.95 each on average; Sn2's valence shell holds 1.37 s and 2.80 p electrons, of which the p orbital along the axis of Vzz holds 0.90 electrons, and the two across it 0.95 each on average. These counts move charge from anions to cations, so they compare only between sites with like neighbours, and to about 0.03 electron. In our tests an imbalance of under 0.2 electron followed the gradient poorly. In a few test crystals an s electron was worth about +3.6 mm/s of shift, and a p electron −0.4."]}, "run_times": {"this_property": ["r²SCAN single point with electric field gradients, 2 runs (15 atoms): 20 s (363 k-points) and 38 s (784 k-points) on 16 vCPUs (Intel Xeon).", "r²SCAN single point (15 atoms, 363 k-points): 22 s on 16 vCPUs (Intel Xeon).", "Together these used 21 vCPU-minutes."]}}